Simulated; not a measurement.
{"formula": "Mg8PdZn3", "space_group": "P2", "property": "relaxed structure and formation energy", "method": {"name": "r²SCAN", "program": "dft", "known_error": "On alloys and other crystals with few anions or none in our tests, it missed measured formation enthalpies by 0.05 eV per atom and volumes by 1.5% on average. Its competing phases and elements may have used any of our builds. Put on one zero, their energies agreed within 0.13 meV per atom in nine of ten, but about one magnetic run in fifty ended in another state."}, "notes": ["A learned potential took the relaxation's first steps, and DFT finished it. No distortion of lower symmetry was looked for, except any that an order of spins or orbitals brings, so the crystal may be unstable against one.", "The hull is built from a list of measured and predicted phases of these elements, in the same method. Most of those were relaxed by a learned potential and then loosely by DFT, which in a few left the potential's cell as it was.", "In our tests the cohesive energies of 22 transition metals missed by 0.4 eV per atom on average, and a compound carries its elements' errors in proportion.", "The states at the Fermi level are averaged over about 0.1 eV.", "A label such as Mg1 counts that element's sites, in the structure's order.", "The formation energy is relative to hcp Mg, fcc Pd (ferromagnetic in r²SCAN, unlike the real metal; the moments lower that metal by about 10 meV per Pd atom) and hcp Zn.", "Our list of phases has no other structure of this formula, so none was compared."], "structure": {"cell": {"a": 5.356, "b": 27.717, "c": 5.361, "beta": 119.97}, "sites": [["Mg", "1a", 0, 0, 0], ["Mg", "1a", 0, 0.1103, 0], ["Mg", "1a", 0, 0.4985, 0], ["Mg", "1a", 0, 0.6094, 0], ["Mg", "1b", 0, 0.333, 0.5], ["Mg", "1b", 0, 0.4447, 0.5], ["Mg", "1b", 0, 0.8311, 0.5], ["Mg", "1b", 0, 0.9424, 0.5], ["Mg", "1c", 0.5, 0.1676, 0], ["Mg", "1c", 0.5, 0.2789, 0], ["Mg", "1c", 0.5, 0.6659, 0], ["Mg", "1c", 0.5, 0.7768, 0], ["Mg", "2e", 0.1597, 0.722, 0.326], ["Mg", "2e", 0.1606, 0.2239, 0.3261], ["Mg", "2e", 0.3267, 0.3886, 0.1537], ["Mg", "2e", 0.327, 0.8864, 0.1611], ["Mg", "2e", 0.3329, 0.0551, 0.6675], ["Mg", "2e", 0.3341, 0.5533, 0.6743], ["Pd", "1a", 0, 0.3063, 0], ["Pd", "1a", 0, 0.8044, 0], ["Pd", "1c", 0.5, 0.4706, 0], ["Zn", "1b", 0, 0.1396, 0.5], ["Zn", "1b", 0, 0.6376, 0.5], ["Zn", "1c", 0.5, 0.9706, 0], ["Zn", "1d", 0.5, 0.1397, 0.5], ["Zn", "1d", 0.5, 0.3067, 0.5], ["Zn", "1d", 0.5, 0.4707, 0.5], ["Zn", "1d", 0.5, 0.6377, 0.5], ["Zn", "1d", 0.5, 0.804, 0.5], ["Zn", "1d", 0.5, 0.9705, 0.5]], "relaxed_in": "r²SCAN", "before_relaxation": {"source": "a guess, made by putting other elements into another crystal's structure, and relaxing or resizing it with learned potentials", "space_group": "P2", "cell": {"a": 5.331, "b": 27.912, "c": 5.342, "beta": 119.81}, "sites": [["Mg", "1a", 0, 0, 0], ["Mg", "1a", 0, 0.1102, 0], ["Mg", "1a", 0, 0.4985, 0], ["Mg", "1a", 0, 0.609, 0], ["Mg", "1b", 0, 0.3326, 0.5], ["Mg", "1b", 0, 0.4437, 0.5], ["Mg", "1b", 0, 0.8318, 0.5], ["Mg", "1b", 0, 0.9426, 0.5], ["Mg", "1c", 0.5, 0.1671, 0], ["Mg", "1c", 0.5, 0.2777, 0], ["Mg", "1c", 0.5, 0.666, 0], ["Mg", "1c", 0.5, 0.7767, 0], ["Mg", "2e", 0.1614, 0.7219, 0.3268], ["Mg", "2e", 0.1617, 0.2233, 0.3262], ["Mg", "2e", 0.3273, 0.3882, 0.1554], ["Mg", "2e", 0.3267, 0.8867, 0.1619], ["Mg", "2e", 0.3334, 0.055, 0.6674], ["Mg", "2e", 0.3346, 0.5531, 0.6736], ["Pd", "1a", 0, 0.306, 0], ["Pd", "1a", 0, 0.8045, 0], ["Pd", "1c", 0.5, 0.4702, 0], ["Zn", "1b", 0, 0.1394, 0.5], ["Zn", "1b", 0, 0.6377, 0.5], ["Zn", "1c", 0.5, 0.9706, 0], ["Zn", "1d", 0.5, 0.1394, 0.5], ["Zn", "1d", 0.5, 0.3061, 0.5], ["Zn", "1d", 0.5, 0.4703, 0.5], ["Zn", "1d", 0.5, 0.6376, 0.5], ["Zn", "1d", 0.5, 0.8043, 0.5], ["Zn", "1d", 0.5, 0.9707, 0.5]]}}, "values": {"formation_energy_eV_per_atom": -0.208, "energy_above_hull_meV_per_atom": 0, "cohesive_energy_eV_per_atom": 2.06, "band_gap_eV": 0.0, "states_at_fermi_level_per_eV_per_atom": 0.34, "unenhanced_sommerfeld_coefficient_mJ_per_K2_per_mol_of_atoms": 0.8, "density_g_per_cm3": 3.59, "volume_Å3_per_atom": 19.15, "magnetic_order": "none", "dimensions_of_bonding": 3, "is_polar": true, "nearest_neighbours_Å": {"Pd–Zn": 2.68, "Zn–Zn": 2.68, "Mg–Pd": 2.73, "Mg–Zn": 2.77}, "neighbours": {"Mg1, Mg2, Mg4, Mg8, Mg9, Mg11 and Mg17": "4 Zn at 2.79 to 2.81 Å and 11 Mg at 3.06 to 3.50 Å", "Mg3, Mg5, Mg6, Mg7, Mg10 and Mg12": "2 Pd at 2.78 to 2.79 Å, 2 Zn at 2.77 to 2.79 Å and 11 Mg at 3.07 to 3.49 Å", "Mg13, Mg14, Mg16 and Mg18": "1 Pd at 2.73 to 2.75 Å, 3 Zn at 2.77 to 2.82 Å and 11 Mg at 3.02 to 3.50 Å", "Mg15": "2 Pd at 2.73 and 2.74 Å, 2 Zn at 2.78 and 2.79 Å and 11 Mg at 3.03 to 3.49 Å", "Pd1, Pd2 and Pd3": "2 Zn at 2.68 Å and 8 Mg at 2.73 to 2.79 Å", "Zn1, Zn2, Zn3, Zn4, Zn7 and Zn9": "2 Zn at 2.68 Å and 8 Mg at 2.79 to 2.82 Å", "Zn5, Zn6 and Zn8": "2 Pd at 2.68 Å and 8 Mg at 2.77 to 2.79 Å"}, "lowest_mixture_of_other_formulas": [{"formula": "Mg4PdZn", "space_group": "I422", "share_of_atoms": 0.5, "formation_energy_eV_per_atom": -0.331, "structure_is_from": "Alexandria"}, {"formula": "MgZn2", "space_group": "P6_3/mmc", "share_of_atoms": 0.25, "formation_energy_eV_per_atom": -0.165, "structure_is_from": "the Materials Project"}, {"formula": "Mg", "share_of_atoms": 0.25}], "energy_above_that_mixture_meV_per_atom": -1}, "notes_on_the_results": {"notes": ["The relaxed crystal is itself among the listed phases, one built by analogy with a form of Mg₈Ni₃Pd.", "No lower state came from starting with parallel spins."]}, "run_times": {"relaxation_and_ground_state": ["The learned potential PET-MAD, first guess at the structure, which DFT may not use (36 atoms): 10 s on 4 vCPUs (AMD EPYC).", "r²SCAN single point, 5 runs (36 atoms): from 50 s (48 k-points, light settings) to 1.7 min (180 k-points) on 16 vCPUs (Intel Xeon), summing to 7.0 min.", "r²SCAN relaxation (36 atoms, 60 k-points, 4 steps): 83 s on 16 vCPUs (Intel Xeon).", "r²SCAN single point with band energies (36 atoms, 60 k-points, bands at 112 k-points): 2.9 min on 16 vCPUs (Intel Xeon).", "Together these used 3.0 vCPU-hours."]}}